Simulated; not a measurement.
{"material": "amorphous Al₀.₈Zr₀.₂O₁.₆ on GaN", "family": "amorphous insulators on GaN and silicon carbide", "design": {"channel": "GaN", "host": "Al", "guest": "Zr", "share": 0.2, "nitrogen": 0}, "what": "one periodic stack of amorphous Al₀.₈Zr₀.₂O₁.₆ and GaN(0001), with two interfaces", "formula": "Al36Ga120Zr9H18N120O81", "method": "Quenched from the melt with the learned potential PET-MAD, and partly relaxed in r²SCAN with the channel's inner planes held. The barriers use this stack's line-up, HSE06 edges for the channel, and dielectric-dependent PBE0 edges for the vibrating glass. The channel is two mirrored halves, whose backs are capped with hydrogen and face each other across a gap.", "check_against_measurements": {"summary": "Barriers for holes were compared with 18 photoemission values from three groups, mostly of simple oxides on GaN. A change of insulator within one group's values was 0.63 eV off, against 1.03 eV for predicting no change, but among the metal oxides alone it was hardly better than predicting no change. Barriers for electrons failed the same check (1.6 eV off, no better than no change), and oxynitrides, the interface's own dipole and the other properties are unchecked.", "properties": {"barrier for holes": {"bar": "missed, with an error in a change of 0.63 eV, where 0.5 was allowed and predicting no change gives 1.03", "least_change_taken_as_resolved": "0.65 eV"}}, "failed": {"barrier for electrons": "an error in a change of 1.63 eV, against a bar of 0.50 and 1.60 for predicting no change"}}, "known_limit": "Against 12 measured cases on GaN and SiC, ten of this method's conduction edges were within about 0.8 eV, as often high as low. MgO's was about 3 eV too low, and that of an oxide of Al and Ti 1.5 eV too high. So a change in the barrier for electrons between insulators was no better than predicting none.", "caveats": ["By our own rule, a cell is partly crystallised if its cations' strongest Bragg peak is over half a perfect crystal's. Glassy ones have 0.15 to 0.4 of it, and some lie between.", "The hybrid's gaps of these glasses can miss those of real films by about 2 eV either way. Silica's is 9.9 eV against a measured 8.9 (Afanas'ev and Stesmans, 2000), and MgO's barriers on GaN are 2.3 eV for holes and 0.1 for electrons, against a measured 1.2 and 2.8 (Supardan and colleagues, 2019)."], "against_photoemission": "This very pair wasn't compared. In the check's Al₂O₃ on GaN, the insulator's conduction edge over the channel's valence edge is 0.13 eV above the median of 3 series of measurements (whose values span 0.8 eV), and the barrier for holes is within 0.1 eV of the median of 2 series of measurements (whose values span 0.8 eV). This design may miss by another amount.", "quench_ps": 13.8, "partly_crystallised": false, "strongest_bragg_peak_of_the_cations": 0.21, "barriers_ev": {"electrons": 2.513, "holes": 1.249}, "r2scan_gap_at_one_k_point_ev": 2.393, "largest_force_left_ev_angstrom": 0.072, "structure_from_learned_potential": {"lattice_angstrom": [[9.567, 5.524, 0.0], [-9.567, 5.524, 0.0], [0.0, 0.0, 45.109]], "sites_fractional": [["Ga", 0.9937, 0.5035, 0.6208], ["Ga", 0.1599, 0.8277, 0.6216], ["Ga", 0.996, 0.9954, 0.6222], ["Ga", 0.1661, 0.3322, 0.6148], ["Ga", 0.3295, 0.6615, 0.622], ["Ga", 0.3376, 0.1608, 0.6221], ["Ga", 0.5035, 0.4965, 0.625], ["Ga", 0.6681, 0.8352, 0.6232], ["Ga", 0.4899, 0.9865, 0.6217], ["Ga", 0.6584, 0.323, 0.6225], ["Ga", 0.8263, 0.667, 0.6219], ["Ga", 0.832, 0.1655, 0.6198], ["N", 0.1629, 0.6635, 0.607], ["N", 0.3266, 0.9917, 0.6066], ["N", 0.1672, 0.1638, 0.609], ["N", 0.3363, 0.4966, 0.6084], ["N", 0.4987, 0.8256, 0.6078], ["N", 0.4971, 0.3289, 0.6079], ["N", 0.6617, 0.667, 0.6082], ["N", 0.8346, 0.0006, 0.6071], ["N", 0.6604, 0.157, 0.6072], ["N", 0.8217, 0.4963, 0.6074], ["N", 0.9955, 0.8303, 0.6071], ["N", 0.9998, 0.3364, 0.6074], ["Ga", 0.1664, 0.6669, 0.5642], ["Ga", 0.3326, 0.9986, 0.5641], ["Ga", 0.167, 0.1643, 0.5641], ["Ga", 0.3364, 0.5018, 0.5642], ["Ga", 0.5007, 0.8329, 0.5647], ["Ga", 0.5001, 0.3332, 0.5649], ["Ga", 0.666, 0.6669, 0.565], ["Ga", 0.8332, 0.9993, 0.5642], ["Ga", 0.665, 0.1654, 0.5643], ["Ga", 0.8308, 0.4996, 0.5645], ["Ga", 0.9995, 0.8325, 0.5643], ["Ga", 0.9987, 0.3341, 0.5634], ["N", 0.0, 0.5, 0.5502], ["N", 0.1667, 0.8333, 0.5502], ["N", 0.0, 0.0, 0.5502], ["N", 0.1667, 0.3333, 0.5502], ["N", 0.3333, 0.6667, 0.5502], ["N", 0.3333, 0.1667, 0.5502], ["N", 0.5, 0.5, 0.5502], ["N", 0.6667, 0.8333, 0.5502], ["N", 0.5, 0.0, 0.5502], ["N", 0.6667, 0.3333, 0.5502], ["N", 0.8333, 0.6667, 0.5502], ["N", 0.8333, 0.1667, 0.5502], ["Ga", 0.0, 0.5, 0.5068], ["Ga", 0.1667, 0.8333, 0.5068], ["Ga", 0.0, 0.0, 0.5068], ["Ga", 0.1667, 0.3333, 0.5068], ["Ga", 0.3333, 0.6667, 0.5068], ["Ga", 0.3333, 0.1667, 0.5068], ["Ga", 0.5, 0.5, 0.5068], ["Ga", 0.6667, 0.8333, 0.5068], ["Ga", 0.5, 0.0, 0.5068], ["Ga", 0.6667, 0.3333, 0.5068], ["Ga", 0.8333, 0.6667, 0.5068], ["Ga", 0.8333, 0.1667, 0.5068], ["N", 0.1667, 0.6667, 0.4927], ["N", 0.3333, 1.0, 0.4927], ["N", 0.1667, 0.1667, 0.4927], ["N", 0.3333, 0.5, 0.4927], ["N", 0.5, 0.8333, 0.4927], ["N", 0.5, 0.3333, 0.4927], ["N", 0.6667, 0.6667, 0.4927], ["N", 0.8333, 1.0, 0.4927], ["N", 0.6667, 0.1667, 0.4927], ["N", 0.8333, 0.5, 0.4927], ["N", 0.0, 0.8333, 0.4927], ["N", 1.0, 0.3333, 0.4927], ["Ga", 0.1667, 0.6667, 0.4493], ["Ga", 0.3333, 1.0, 0.4493], ["Ga", 0.1667, 0.1667, 0.4493], ["Ga", 0.3333, 0.5, 0.4493], ["Ga", 0.5, 0.8333, 0.4493], ["Ga", 0.5, 0.3333, 0.4493], ["Ga", 0.6667, 0.6667, 0.4493], ["Ga", 0.8333, 1.0, 0.4493], ["Ga", 0.6667, 0.1667, 0.4493], ["Ga", 0.8333, 0.5, 0.4493], ["Ga", 0.0, 0.8333, 0.4493], ["Ga", 1.0, 0.3333, 0.4493], ["N", 0.0, 0.5, 0.4351], ["N", 0.1667, 0.8333, 0.4351], ["N", 0.0, 0.0, 0.4351], ["N", 0.1667, 0.3333, 0.4351], ["N", 0.3333, 0.6667, 0.4351], ["N", 0.3333, 0.1667, 0.4351], ["N", 0.5, 0.5, 0.4351], ["N", 0.6667, 0.8333, 0.4351], ["N", 0.5, 0.0, 0.4351], ["N", 0.6667, 0.3333, 0.4351], ["N", 0.8333, 0.6667, 0.4351], ["N", 0.8333, 0.1667, 0.4351], ["Ga", 0.0, 0.5, 0.3917], ["Ga", 0.1667, 0.8333, 0.3917], ["Ga", 0.0, 0.0, 0.3917], ["Ga", 0.1667, 0.3333, 0.3917], ["Ga", 0.3333, 0.6667, 0.3917], ["Ga", 0.3333, 0.1667, 0.3917], ["Ga", 0.5, 0.5, 0.3917], ["Ga", 0.6667, 0.8333, 0.3917], ["Ga", 0.5, 0.0, 0.3917], ["Ga", 0.6667, 0.3333, 0.3917], ["Ga", 0.8333, 0.6667, 0.3917], ["Ga", 0.8333, 0.1667, 0.3917], ["N", 0.1667, 0.6667, 0.3775], ["N", 0.3333, 1.0, 0.3775], ["N", 0.1667, 0.1667, 0.3775], ["N", 0.3333, 0.5, 0.3775], ["N", 0.5, 0.8333, 0.3775], ["N", 0.5, 0.3333, 0.3775], ["N", 0.6667, 0.6667, 0.3775], ["N", 0.8333, 1.0, 0.3775], ["N", 0.6667, 0.1667, 0.3775], ["N", 0.8333, 0.5, 0.3775], ["N", 0.0, 0.8333, 0.3775], ["N", 1.0, 0.3333, 0.3775], ["H", 0.3333, 1.0, 0.3549], ["H", 0.1667, 0.1667, 0.3549], ["H", 0.3333, 0.5, 0.3549], ["H", 0.5, 0.8333, 0.3549], ["H", 0.6667, 0.6667, 0.3549], ["H", 0.6667, 0.1667, 0.3549], ["H", 0.8333, 0.5, 0.3549], ["H", 0.0, 0.8333, 0.3549], ["H", 1.0, 0.3333, 0.3549], ["Ga", 0.0013, 0.4992, 0.9982], ["Ga", 0.1705, 0.8376, 0.0019], ["Ga", 0.9996, 0.001, 0.9995], ["Ga", 0.1646, 0.3317, 0.9991], ["Ga", 0.3315, 0.6653, 0.998], ["Ga", 0.3303, 0.1711, 0.0028], ["Ga", 0.5058, 0.503, 0.9996], ["Ga", 0.6662, 0.8328, 0.9989], ["Ga", 0.5025, 0.0055, 0.002], ["Ga", 0.6672, 0.3341, 0.0012], ["Ga", 0.8392, 0.6653, 0.9996], ["Ga", 0.8344, 0.1683, 0.0028], ["N", 0.166, 0.667, 0.0132], ["N", 0.3347, 0.0042, 0.0155], ["N", 0.162, 0.1665, 0.0152], ["N", 0.3355, 0.4995, 0.0129], ["N", 0.4975, 0.8338, 0.0134], ["N", 0.5016, 0.3355, 0.0146], ["N", 0.6726, 0.6677, 0.0136], ["N", 0.8322, 0.9986, 0.0139], ["N", 0.668, 0.1696, 0.0159], ["N", 0.8356, 0.4984, 0.0141], ["N", 0.0011, 0.8348, 0.0144], ["N", 0.0034, 0.3368, 0.0147], ["Ga", 0.1666, 0.6661, 0.057], ["Ga", 0.3336, 0.0004, 0.0584], ["Ga", 0.1653, 0.1666, 0.0579], ["Ga", 0.3335, 0.4998, 0.0567], ["Ga", 0.4994, 0.8327, 0.057], ["Ga", 0.5007, 0.3342, 0.0579], ["Ga", 0.6678, 0.6668, 0.0571], ["Ga", 0.8332, 0.9991, 0.0574], ["Ga", 0.6668, 0.1673, 0.0585], ["Ga", 0.8344, 0.5001, 0.0574], ["Ga", 0.9998, 0.8336, 0.0575], ["Ga", 0.0013, 0.3346, 0.0576], ["N", 0.0, 0.5, 0.0718], ["N", 0.1667, 0.8333, 0.0718], ["N", 0.0, 0.0, 0.0718], ["N", 0.1667, 0.3333, 0.0718], ["N", 0.3333, 0.6667, 0.0718], ["N", 0.3333, 0.1667, 0.0718], ["N", 0.5, 0.5, 0.0718], ["N", 0.6667, 0.8333, 0.0718], ["N", 0.5, 0.0, 0.0718], ["N", 0.6667, 0.3333, 0.0718], ["N", 0.8333, 0.6667, 0.0718], ["N", 0.8333, 0.1667, 0.0718], ["Ga", 0.0, 0.5, 0.1152], ["Ga", 0.1667, 0.8333, 0.1152], ["Ga", 0.0, 0.0, 0.1152], ["Ga", 0.1667, 0.3333, 0.1152], ["Ga", 0.3333, 0.6667, 0.1152], ["Ga", 0.3333, 0.1667, 0.1152], ["Ga", 0.5, 0.5, 0.1152], ["Ga", 0.6667, 0.8333, 0.1152], ["Ga", 0.5, 0.0, 0.1152], ["Ga", 0.6667, 0.3333, 0.1152], ["Ga", 0.8333, 0.6667, 0.1152], ["Ga", 0.8333, 0.1667, 0.1152], ["N", 0.1667, 0.6667, 0.1293], ["N", 0.3333, 1.0, 0.1293], ["N", 0.1667, 0.1667, 0.1293], ["N", 0.3333, 0.5, 0.1293], ["N", 0.5, 0.8333, 0.1293], ["N", 0.5, 0.3333, 0.1293], ["N", 0.6667, 0.6667, 0.1293], ["N", 0.8333, 1.0, 0.1293], ["N", 0.6667, 0.1667, 0.1293], ["N", 0.8333, 0.5, 0.1293], ["N", 0.0, 0.8333, 0.1293], ["N", 1.0, 0.3333, 0.1293], ["Ga", 0.1667, 0.6667, 0.1727], ["Ga", 0.3333, 1.0, 0.1727], ["Ga", 0.1667, 0.1667, 0.1727], ["Ga", 0.3333, 0.5, 0.1727], ["Ga", 0.5, 0.8333, 0.1727], ["Ga", 0.5, 0.3333, 0.1727], ["Ga", 0.6667, 0.6667, 0.1727], ["Ga", 0.8333, 1.0, 0.1727], ["Ga", 0.6667, 0.1667, 0.1727], ["Ga", 0.8333, 0.5, 0.1727], ["Ga", 0.0, 0.8333, 0.1727], ["Ga", 1.0, 0.3333, 0.1727], ["N", 0.0, 0.5, 0.1869], ["N", 0.1667, 0.8333, 0.1869], ["N", 0.0, 0.0, 0.1869], ["N", 0.1667, 0.3333, 0.1869], ["N", 0.3333, 0.6667, 0.1869], ["N", 0.3333, 0.1667, 0.1869], ["N", 0.5, 0.5, 0.1869], ["N", 0.6667, 0.8333, 0.1869], ["N", 0.5, 0.0, 0.1869], ["N", 0.6667, 0.3333, 0.1869], ["N", 0.8333, 0.6667, 0.1869], ["N", 0.8333, 0.1667, 0.1869], ["Ga", 0.0, 0.5, 0.2303], ["Ga", 0.1667, 0.8333, 0.2303], ["Ga", 0.0, 0.0, 0.2303], ["Ga", 0.1667, 0.3333, 0.2303], ["Ga", 0.3333, 0.6667, 0.2303], ["Ga", 0.3333, 0.1667, 0.2303], ["Ga", 0.5, 0.5, 0.2303], ["Ga", 0.6667, 0.8333, 0.2303], ["Ga", 0.5, 0.0, 0.2303], ["Ga", 0.6667, 0.3333, 0.2303], ["Ga", 0.8333, 0.6667, 0.2303], ["Ga", 0.8333, 0.1667, 0.2303], ["N", 0.1667, 0.6667, 0.2445], ["N", 0.3333, 1.0, 0.2445], ["N", 0.1667, 0.1667, 0.2445], ["N", 0.3333, 0.5, 0.2445], ["N", 0.5, 0.8333, 0.2445], ["N", 0.5, 0.3333, 0.2445], ["N", 0.6667, 0.6667, 0.2445], ["N", 0.8333, 1.0, 0.2445], ["N", 0.6667, 0.1667, 0.2445], ["N", 0.8333, 0.5, 0.2445], ["N", 0.0, 0.8333, 0.2445], ["N", 1.0, 0.3333, 0.2445], ["H", 0.3333, 1.0, 0.2671], ["H", 0.1667, 0.1667, 0.2671], ["H", 0.3333, 0.5, 0.2671], ["H", 0.5, 0.8333, 0.2671], ["H", 0.6667, 0.6667, 0.2671], ["H", 0.6667, 0.1667, 0.2671], ["H", 0.8333, 0.5, 0.2671], ["H", 0.0, 0.8333, 0.2671], ["H", 1.0, 0.3333, 0.2671], ["O", 0.1597, 0.1345, 0.804], ["Zr", 0.2591, 0.6773, 0.7681], ["O", 0.853, 0.9943, 0.7096], ["O", 0.1266, 0.7359, 0.8555], ["O", 0.4188, 0.781, 0.9115], ["Al", 0.0193, 0.8248, 0.9451], ["O", 0.2849, 0.7556, 0.8123], ["Al", 0.6809, 0.1871, 0.944], ["O", 0.4645, 0.3319, 0.8068], ["O", 0.9205, 0.1366, 0.9146], ["Al", 0.8326, 0.987, 0.7478], ["O", 0.4476, 0.916, 0.8585], ["O", 0.0015, 0.4797, 0.9565], ["O", 0.6521, 0.2694, 0.6623], ["Al", 0.1083, 0.259, 0.818], ["Al", 0.3345, 0.1628, 0.7979], ["Al", 0.7224, 0.6063, 0.8791], ["O", 0.9944, 0.9713, 0.9589], ["O", 0.051, 0.6787, 0.9146], ["Al", 0.4697, 0.9475, 0.8978], ["O", 0.4423, 0.9207, 0.7628], ["O", 0.4862, 0.6774, 0.8334], ["Zr", 0.864, 0.3657, 0.7937], ["Zr", 0.2078, 0.6183, 0.9187], ["O", 0.187, 0.1855, 0.9096], ["O", 0.2963, 0.6389, 0.6611], ["Al", 0.2322, 0.8845, 0.831], ["Zr", 0.2711, 0.7568, 0.6894], ["Al", 0.5993, 0.4207, 0.9352], ["O", 0.7165, 0.8793, 0.6631], ["Al", 0.9531, 0.6561, 0.6824], ["O", 0.1399, 0.2997, 0.9584], ["Zr", 0.4628, 0.5285, 0.8076], ["O", 0.4196, 0.6201, 0.7695], ["Al", 0.7599, 0.0355, 0.6831], ["O", 0.1939, 0.9789, 0.863], ["O", 0.0625, 0.249, 0.8553], ["O", 0.4525, 0.9472, 0.6613], ["O", 0.3233, 0.7062, 0.7266], ["O", 0.83, 0.6969, 0.6632], ["O", 0.2536, 0.1844, 0.7119], ["O", 0.1695, 0.8336, 0.7576], ["O", 0.9863, 0.8357, 0.7084], ["O", 0.8533, 0.1905, 0.6608], ["O", 0.1261, 0.8013, 0.6626], ["O", 0.0565, 0.8384, 0.812], ["Al", 0.3443, 0.0367, 0.9483], ["Al", 0.3029, 0.3112, 0.9369], ["Al", 0.6067, 0.9657, 0.774], ["O", 0.3724, 0.0426, 0.8158], ["Zr", 0.2251, 0.3976, 0.8762], ["O", 0.0492, 0.5063, 0.7639], ["Al", 0.0192, 0.0556, 0.9224], ["O", 0.0043, 0.9904, 0.663], ["Al", 0.0019, 0.8063, 0.7474], ["O", 0.5076, 0.0641, 0.9626], ["O", 0.9401, 0.236, 0.8054], ["O", 0.5227, 0.1997, 0.8606], ["O", 0.3182, 0.9627, 0.7079], ["O", 0.2649, 0.6001, 0.8718], ["O", 0.6378, 0.8033, 0.9597], ["O", 0.5397, 0.2024, 0.7177], ["Al", 0.0058, 0.9622, 0.8024], ["Al", 0.7069, 0.5084, 0.7499], ["O", 0.3557, 0.0069, 0.9108], ["O", 0.5407, 0.4366, 0.7276], ["Al", 0.6394, 0.5402, 0.694], ["O", 0.3579, 0.1398, 0.7602], ["O", 0.6478, 0.0779, 0.7009], ["O", 0.8299, 0.3193, 0.9171], ["O", 0.8935, 0.7141, 0.865], ["Al", 0.9836, 0.3055, 0.9391], ["O", 0.3517, 0.1252, 0.6617], ["Al", 0.8901, 0.5182, 0.9315], ["O", 0.0924, 0.4167, 0.909], ["Al", 0.3335, 0.9745, 0.7476], ["O", 0.9537, 0.9331, 0.7634], ["O", 0.6764, 0.3439, 0.9585], ["O", 0.3155, 0.173, 0.9619], ["Zr", 0.3408, 0.165, 0.8812], ["O", 0.7447, 0.5141, 0.9112], ["O", 0.7483, 0.1278, 0.8579], ["Al", 0.9713, 0.6813, 0.834], ["O", 0.9398, 0.4977, 0.6598], ["O", 0.7901, 0.5259, 0.705], ["O", 0.1903, 0.878, 0.9606], ["O", 0.2538, 0.4233, 0.8117], ["O", 0.3473, 0.3248, 0.8603], ["O", 0.6379, 0.0081, 0.8112], ["Al", 0.8122, 0.081, 0.8269], ["O", 0.8916, 0.6607, 0.9598], ["Al", 0.9417, 0.5106, 0.7329], ["Al", 0.0649, 0.8143, 0.8827], ["O", 0.0165, 0.898, 0.9102], ["O", 0.7574, 0.1125, 0.7559], ["O", 0.674, 0.2625, 0.8158], ["O", 0.642, 0.5085, 0.8472], ["Zr", 0.5146, 0.6731, 0.9296], ["O", 0.637, 0.6777, 0.8987], ["O", 0.7463, 0.3657, 0.757], ["O", 0.4515, 0.2993, 0.917], ["Al", 0.8386, 0.8428, 0.6873], ["O", 0.3089, 0.6381, 0.9578], ["O", 0.6347, 0.5862, 0.7743], ["O", 0.9074, 0.5217, 0.818], ["O", 0.8808, 0.9752, 0.8215], ["O", 0.0668, 0.6359, 0.7077], ["O", 0.8683, 0.3383, 0.7131], ["Al", 0.369, 0.7313, 0.8446], ["O", 0.6336, 0.0717, 0.9121], ["O", 0.5323, 0.4866, 0.6636], ["O", 0.3441, 0.474, 0.917], ["O", 0.6676, 0.8556, 0.7604], ["O", 0.6789, 0.701, 0.7134], ["O", 0.8258, 0.1911, 0.9631], ["Al", 0.8274, 0.3317, 0.6755], ["Al", 0.5047, 0.1035, 0.683], ["Al", 0.4188, 0.2556, 0.7285], ["O", 0.5173, 0.4935, 0.9581], ["Al", 0.5868, 0.3427, 0.8342], ["O", 0.8904, 0.629, 0.7544], ["Al", 0.8002, 0.169, 0.8943], ["Al", 0.7052, 0.2117, 0.7303], ["Zr", 0.1755, 0.0193, 0.6873], ["Al", 0.5613, 0.0854, 0.836], ["Al", 0.5839, 0.6786, 0.7491]]}, "structure_after_r2scan": {"lattice_angstrom": [[9.567, 5.524, 0.0], [-9.567, 5.524, 0.0], [0.0, 0.0, 45.109]], "sites_fractional": [["Ga", 0.9951, 0.5051, 0.6211], ["Ga", 0.1614, 0.8293, 0.622], ["Ga", 0.998, 0.9972, 0.6225], ["Ga", 0.1673, 0.3338, 0.6155], ["Ga", 0.3308, 0.6634, 0.6223], ["Ga", 0.3387, 0.1623, 0.6223], ["Ga", 0.5054, 0.4984, 0.6252], ["Ga", 0.6696, 0.8371, 0.6236], ["Ga", 0.4915, 0.9888, 0.6221], ["Ga", 0.6603, 0.325, 0.6228], ["Ga", 0.8281, 0.669, 0.6223], ["Ga", 0.8333, 0.1667, 0.6202], ["N", 0.164, 0.6649, 0.6072], ["N", 0.3282, 0.9932, 0.6068], ["N", 0.1686, 0.1654, 0.609], ["N", 0.3375, 0.4982, 0.6086], ["N", 0.5003, 0.8277, 0.6081], ["N", 0.4987, 0.3306, 0.6081], ["N", 0.6637, 0.6691, 0.6085], ["N", 0.8362, 0.0023, 0.6073], ["N", 0.6621, 0.159, 0.6074], ["N", 0.8234, 0.4982, 0.6076], ["N", 0.997, 0.8319, 0.6073], ["N", 0.0008, 0.3377, 0.6076], ["Ga", 0.1665, 0.6671, 0.5644], ["Ga", 0.3327, 0.9986, 0.5643], ["Ga", 0.1671, 0.1645, 0.5643], ["Ga", 0.3365, 0.5019, 0.5645], ["Ga", 0.5009, 0.8332, 0.565], ["Ga", 0.5004, 0.3335, 0.5651], ["Ga", 0.6663, 0.6673, 0.5652], ["Ga", 0.8333, 0.9995, 0.5644], ["Ga", 0.665, 0.1655, 0.5645], ["Ga", 0.8308, 0.4999, 0.5647], ["Ga", 0.9996, 0.8325, 0.5645], ["Ga", 0.9989, 0.3343, 0.5636], ["N", 0.0, 0.5, 0.5502], ["N", 0.1667, 0.8333, 0.5502], ["N", 0.0, 0.0, 0.5502], ["N", 0.1667, 0.3333, 0.5502], ["N", 0.3333, 0.6667, 0.5502], ["N", 0.3333, 0.1667, 0.5502], ["N", 0.5, 0.5, 0.5502], ["N", 0.6667, 0.8333, 0.5502], ["N", 0.5, 0.0, 0.5502], ["N", 0.6667, 0.3333, 0.5502], ["N", 0.8333, 0.6667, 0.5502], ["N", 0.8333, 0.1667, 0.5502], ["Ga", 0.0, 0.5, 0.5068], ["Ga", 0.1667, 0.8333, 0.5068], ["Ga", 0.0, 0.0, 0.5068], ["Ga", 0.1667, 0.3333, 0.5068], ["Ga", 0.3333, 0.6667, 0.5068], ["Ga", 0.3333, 0.1667, 0.5068], ["Ga", 0.5, 0.5, 0.5068], ["Ga", 0.6667, 0.8333, 0.5068], ["Ga", 0.5, 0.0, 0.5068], ["Ga", 0.6667, 0.3333, 0.5068], ["Ga", 0.8333, 0.6667, 0.5068], ["Ga", 0.8333, 0.1667, 0.5068], ["N", 0.1667, 0.6667, 0.4927], ["N", 0.3333, 1.0, 0.4927], ["N", 0.1667, 0.1667, 0.4927], ["N", 0.3333, 0.5, 0.4927], ["N", 0.5, 0.8333, 0.4927], ["N", 0.5, 0.3333, 0.4927], ["N", 0.6667, 0.6667, 0.4927], ["N", 0.8333, 1.0, 0.4927], ["N", 0.6667, 0.1667, 0.4927], ["N", 0.8333, 0.5, 0.4927], ["N", 0.0, 0.8333, 0.4927], ["N", 1.0, 0.3333, 0.4927], ["Ga", 0.1667, 0.6667, 0.4493], ["Ga", 0.3333, 1.0, 0.4493], ["Ga", 0.1667, 0.1667, 0.4493], ["Ga", 0.3333, 0.5, 0.4493], ["Ga", 0.5, 0.8333, 0.4493], ["Ga", 0.5, 0.3333, 0.4493], ["Ga", 0.6667, 0.6667, 0.4493], ["Ga", 0.8333, 1.0, 0.4493], ["Ga", 0.6667, 0.1667, 0.4493], ["Ga", 0.8333, 0.5, 0.4493], ["Ga", 0.0, 0.8333, 0.4493], ["Ga", 1.0, 0.3333, 0.4493], ["N", 0.0, 0.5, 0.4351], ["N", 0.1667, 0.8333, 0.4351], ["N", 0.0, 0.0, 0.4351], ["N", 0.1667, 0.3333, 0.4351], ["N", 0.3333, 0.6667, 0.4351], ["N", 0.3333, 0.1667, 0.4351], ["N", 0.5, 0.5, 0.4351], ["N", 0.6667, 0.8333, 0.4351], ["N", 0.5, 0.0, 0.4351], ["N", 0.6667, 0.3333, 0.4351], ["N", 0.8333, 0.6667, 0.4351], ["N", 0.8333, 0.1667, 0.4351], ["Ga", 0.0, 0.5, 0.3917], ["Ga", 0.1667, 0.8333, 0.3917], ["Ga", 0.0, 0.0, 0.3917], ["Ga", 0.1667, 0.3333, 0.3917], ["Ga", 0.3333, 0.6667, 0.3917], ["Ga", 0.3333, 0.1667, 0.3917], ["Ga", 0.5, 0.5, 0.3917], ["Ga", 0.6667, 0.8333, 0.3917], ["Ga", 0.5, 0.0, 0.3917], ["Ga", 0.6667, 0.3333, 0.3917], ["Ga", 0.8333, 0.6667, 0.3917], ["Ga", 0.8333, 0.1667, 0.3917], ["N", 0.1667, 0.6667, 0.3775], ["N", 0.3333, 1.0, 0.3775], ["N", 0.1667, 0.1667, 0.3775], ["N", 0.3333, 0.5, 0.3775], ["N", 0.5, 0.8333, 0.3775], ["N", 0.5, 0.3333, 0.3775], ["N", 0.6667, 0.6667, 0.3775], ["N", 0.8333, 1.0, 0.3775], ["N", 0.6667, 0.1667, 0.3775], ["N", 0.8333, 0.5, 0.3775], ["N", 0.0, 0.8333, 0.3775], ["N", 1.0, 0.3333, 0.3775], ["H", 0.3333, 1.0, 0.3549], ["H", 0.1667, 0.1667, 0.3549], ["H", 0.3333, 0.5, 0.3549], ["H", 0.5, 0.8333, 0.3549], ["H", 0.6667, 0.6667, 0.3549], ["H", 0.6667, 0.1667, 0.3549], ["H", 0.8333, 0.5, 0.3549], ["H", 0.0, 0.8333, 0.3549], ["H", 1.0, 0.3333, 0.3549], ["Ga", 0.0023, 0.5007, 0.9982], ["Ga", 0.1717, 0.8392, 0.0019], ["Ga", 0.0004, 0.0021, 0.9995], ["Ga", 0.1657, 0.3328, 0.999], ["Ga", 0.3324, 0.6662, 0.9978], ["Ga", 0.3312, 0.1722, 0.0028], ["Ga", 0.5068, 0.5041, 0.9996], ["Ga", 0.6668, 0.8334, 0.9988], ["Ga", 0.5038, 0.0069, 0.0018], ["Ga", 0.668, 0.3352, 0.0011], ["Ga", 0.84, 0.6668, 0.9996], ["Ga", 0.8357, 0.1701, 0.0027], ["N", 0.1671, 0.6685, 0.0132], ["N", 0.3361, 0.0056, 0.0154], ["N", 0.1631, 0.1677, 0.0152], ["N", 0.3366, 0.5006, 0.0128], ["N", 0.4984, 0.835, 0.0133], ["N", 0.5027, 0.3367, 0.0147], ["N", 0.6735, 0.6687, 0.0137], ["N", 0.8331, 0.0001, 0.0138], ["N", 0.6692, 0.171, 0.0159], ["N", 0.8366, 0.4997, 0.014], ["N", 0.0023, 0.836, 0.0144], ["N", 0.0048, 0.3384, 0.0146], ["Ga", 0.1667, 0.6663, 0.0569], ["Ga", 0.3337, 0.0006, 0.0583], ["Ga", 0.1653, 0.1668, 0.0579], ["Ga", 0.3336, 0.4998, 0.0566], ["Ga", 0.4994, 0.833, 0.0569], ["Ga", 0.5008, 0.3344, 0.0578], ["Ga", 0.6679, 0.6669, 0.057], ["Ga", 0.8332, 0.9993, 0.0572], ["Ga", 0.6669, 0.1674, 0.0584], ["Ga", 0.8344, 0.5002, 0.0573], ["Ga", 0.9999, 0.8337, 0.0575], ["Ga", 0.0015, 0.3349, 0.0575], ["N", 0.0, 0.5, 0.0718], ["N", 0.1667, 0.8333, 0.0718], ["N", 0.0, 0.0, 0.0718], ["N", 0.1667, 0.3333, 0.0718], ["N", 0.3333, 0.6667, 0.0718], ["N", 0.3333, 0.1667, 0.0718], ["N", 0.5, 0.5, 0.0718], ["N", 0.6667, 0.8333, 0.0718], ["N", 0.5, 0.0, 0.0718], ["N", 0.6667, 0.3333, 0.0718], ["N", 0.8333, 0.6667, 0.0718], ["N", 0.8333, 0.1667, 0.0718], ["Ga", 0.0, 0.5, 0.1152], ["Ga", 0.1667, 0.8333, 0.1152], ["Ga", 0.0, 0.0, 0.1152], ["Ga", 0.1667, 0.3333, 0.1152], ["Ga", 0.3333, 0.6667, 0.1152], ["Ga", 0.3333, 0.1667, 0.1152], ["Ga", 0.5, 0.5, 0.1152], ["Ga", 0.6667, 0.8333, 0.1152], ["Ga", 0.5, 0.0, 0.1152], ["Ga", 0.6667, 0.3333, 0.1152], ["Ga", 0.8333, 0.6667, 0.1152], ["Ga", 0.8333, 0.1667, 0.1152], ["N", 0.1667, 0.6667, 0.1293], ["N", 0.3333, 1.0, 0.1293], ["N", 0.1667, 0.1667, 0.1293], ["N", 0.3333, 0.5, 0.1293], ["N", 0.5, 0.8333, 0.1293], ["N", 0.5, 0.3333, 0.1293], ["N", 0.6667, 0.6667, 0.1293], ["N", 0.8333, 1.0, 0.1293], ["N", 0.6667, 0.1667, 0.1293], ["N", 0.8333, 0.5, 0.1293], ["N", 0.0, 0.8333, 0.1293], ["N", 1.0, 0.3333, 0.1293], ["Ga", 0.1667, 0.6667, 0.1727], ["Ga", 0.3333, 1.0, 0.1727], ["Ga", 0.1667, 0.1667, 0.1727], ["Ga", 0.3333, 0.5, 0.1727], ["Ga", 0.5, 0.8333, 0.1727], ["Ga", 0.5, 0.3333, 0.1727], ["Ga", 0.6667, 0.6667, 0.1727], ["Ga", 0.8333, 1.0, 0.1727], ["Ga", 0.6667, 0.1667, 0.1727], ["Ga", 0.8333, 0.5, 0.1727], ["Ga", 0.0, 0.8333, 0.1727], ["Ga", 1.0, 0.3333, 0.1727], ["N", 0.0, 0.5, 0.1869], ["N", 0.1667, 0.8333, 0.1869], ["N", 0.0, 0.0, 0.1869], ["N", 0.1667, 0.3333, 0.1869], ["N", 0.3333, 0.6667, 0.1869], ["N", 0.3333, 0.1667, 0.1869], ["N", 0.5, 0.5, 0.1869], ["N", 0.6667, 0.8333, 0.1869], ["N", 0.5, 0.0, 0.1869], ["N", 0.6667, 0.3333, 0.1869], ["N", 0.8333, 0.6667, 0.1869], ["N", 0.8333, 0.1667, 0.1869], ["Ga", 0.0, 0.5, 0.2303], ["Ga", 0.1667, 0.8333, 0.2303], ["Ga", 0.0, 0.0, 0.2303], ["Ga", 0.1667, 0.3333, 0.2303], ["Ga", 0.3333, 0.6667, 0.2303], ["Ga", 0.3333, 0.1667, 0.2303], ["Ga", 0.5, 0.5, 0.2303], ["Ga", 0.6667, 0.8333, 0.2303], ["Ga", 0.5, 0.0, 0.2303], ["Ga", 0.6667, 0.3333, 0.2303], ["Ga", 0.8333, 0.6667, 0.2303], ["Ga", 0.8333, 0.1667, 0.2303], ["N", 0.1667, 0.6667, 0.2445], ["N", 0.3333, 1.0, 0.2445], ["N", 0.1667, 0.1667, 0.2445], ["N", 0.3333, 0.5, 0.2445], ["N", 0.5, 0.8333, 0.2445], ["N", 0.5, 0.3333, 0.2445], ["N", 0.6667, 0.6667, 0.2445], ["N", 0.8333, 1.0, 0.2445], ["N", 0.6667, 0.1667, 0.2445], ["N", 0.8333, 0.5, 0.2445], ["N", 0.0, 0.8333, 0.2445], ["N", 1.0, 0.3333, 0.2445], ["H", 0.3333, 1.0, 0.2671], ["H", 0.1667, 0.1667, 0.2671], ["H", 0.3333, 0.5, 0.2671], ["H", 0.5, 0.8333, 0.2671], ["H", 0.6667, 0.6667, 0.2671], ["H", 0.6667, 0.1667, 0.2671], ["H", 0.8333, 0.5, 0.2671], ["H", 0.0, 0.8333, 0.2671], ["H", 1.0, 0.3333, 0.2671], ["O", 0.1612, 0.1387, 0.8045], ["Zr", 0.2618, 0.6817, 0.7686], ["O", 0.8558, 0.9987, 0.7101], ["O", 0.1304, 0.7412, 0.8559], ["O", 0.4235, 0.7864, 0.912], ["Al", 0.0212, 0.8273, 0.9449], ["O", 0.2881, 0.7609, 0.8127], ["Al", 0.6834, 0.1909, 0.9438], ["O", 0.4659, 0.3362, 0.8069], ["O", 0.9233, 0.1413, 0.9148], ["Al", 0.8359, 0.9924, 0.7484], ["O", 0.4519, 0.9217, 0.8587], ["O", 0.0037, 0.4842, 0.9565], ["O", 0.655, 0.2734, 0.6626], ["Al", 0.1114, 0.2643, 0.8184], ["Al", 0.3359, 0.1668, 0.7982], ["Al", 0.7248, 0.609, 0.879], ["O", 0.9967, 0.974, 0.959], ["O", 0.0536, 0.6837, 0.9148], ["Al", 0.4727, 0.9518, 0.898], ["O", 0.4449, 0.9252, 0.763], ["O", 0.4919, 0.6848, 0.8338], ["Zr", 0.8683, 0.3699, 0.794], ["Zr", 0.2105, 0.6236, 0.9186], ["O", 0.189, 0.1864, 0.9098], ["O", 0.2992, 0.6437, 0.6614], ["Al", 0.2344, 0.8887, 0.8311], ["Zr", 0.2746, 0.7615, 0.6899], ["Al", 0.6008, 0.4228, 0.9352], ["O", 0.7196, 0.884, 0.6635], ["Al", 0.9555, 0.6605, 0.6829], ["O", 0.1425, 0.3035, 0.9582], ["Zr", 0.4675, 0.5345, 0.8084], ["O", 0.4219, 0.6251, 0.7702], ["Al", 0.7622, 0.0394, 0.6837], ["O", 0.1951, 0.9831, 0.8631], ["O", 0.0649, 0.2545, 0.8557], ["O", 0.4564, 0.9526, 0.6618], ["O", 0.3256, 0.7108, 0.7269], ["O", 0.8342, 0.7027, 0.6635], ["O", 0.2567, 0.1892, 0.7122], ["O", 0.1722, 0.8389, 0.7579], ["O", 0.9895, 0.8407, 0.709], ["O", 0.855, 0.1937, 0.6612], ["O", 0.1288, 0.805, 0.663], ["O", 0.0577, 0.841, 0.8124], ["Al", 0.3466, 0.0401, 0.9481], ["Al", 0.305, 0.3134, 0.9366], ["Al", 0.6094, 0.9712, 0.7743], ["O", 0.3735, 0.0465, 0.8159], ["Zr", 0.2294, 0.4042, 0.8757], ["O", 0.0523, 0.512, 0.7643], ["Al", 0.021, 0.0587, 0.9226], ["O", 0.0085, 0.9951, 0.6632], ["Al", 0.0051, 0.8118, 0.748], ["O", 0.5098, 0.0666, 0.9625], ["O", 0.9429, 0.2381, 0.8054], ["O", 0.5254, 0.2047, 0.8604], ["O", 0.3219, 0.9677, 0.7082], ["O", 0.2702, 0.6073, 0.8721], ["O", 0.6397, 0.8034, 0.9598], ["O", 0.5423, 0.2074, 0.7182], ["Al", 0.0076, 0.9655, 0.8031], ["Al", 0.7101, 0.5146, 0.7505], ["O", 0.357, 0.0092, 0.9106], ["O", 0.5434, 0.4413, 0.7281], ["Al", 0.6409, 0.545, 0.6947], ["O", 0.3591, 0.1436, 0.7605], ["O", 0.6519, 0.0838, 0.7015], ["O", 0.834, 0.3242, 0.917], ["O", 0.8961, 0.7164, 0.8653], ["Al", 0.9867, 0.3107, 0.939], ["O", 0.3534, 0.1289, 0.6619], ["Al", 0.8926, 0.5231, 0.9315], ["O", 0.0976, 0.4224, 0.9091], ["Al", 0.3359, 0.979, 0.748], ["O", 0.9564, 0.9379, 0.7639], ["O", 0.6778, 0.3463, 0.9586], ["O", 0.3175, 0.1757, 0.9619], ["Zr", 0.3428, 0.1684, 0.8811], ["O", 0.7462, 0.516, 0.9112], ["O", 0.752, 0.134, 0.8579], ["Al", 0.9746, 0.6836, 0.8344], ["O", 0.9424, 0.5016, 0.6602], ["O", 0.7926, 0.5325, 0.7055], ["O", 0.1922, 0.8818, 0.9607], ["O", 0.2576, 0.4298, 0.8137], ["O", 0.3508, 0.3295, 0.8608], ["O", 0.6402, 0.012, 0.8114], ["Al", 0.8141, 0.0838, 0.8272], ["O", 0.8926, 0.6636, 0.9597], ["Al", 0.9439, 0.516, 0.7335], ["Al", 0.0675, 0.8195, 0.8828], ["O", 0.0172, 0.901, 0.9103], ["O", 0.7605, 0.118, 0.7563], ["O", 0.6764, 0.267, 0.8156], ["O", 0.6444, 0.5129, 0.8469], ["Zr", 0.5165, 0.6751, 0.9294], ["O", 0.6411, 0.6813, 0.8988], ["O", 0.7495, 0.3717, 0.7573], ["O", 0.4538, 0.3004, 0.917], ["Al", 0.8427, 0.8482, 0.6877], ["O", 0.3116, 0.6408, 0.9577], ["O", 0.6376, 0.5918, 0.7748], ["O", 0.9142, 0.5235, 0.8191], ["O", 0.8815, 0.9768, 0.8222], ["O", 0.069, 0.6407, 0.7082], ["O", 0.8708, 0.3444, 0.7136], ["Al", 0.3736, 0.7374, 0.8448], ["O", 0.6369, 0.0769, 0.912], ["O", 0.5358, 0.4915, 0.6639], ["O", 0.3486, 0.476, 0.9165], ["O", 0.671, 0.8613, 0.7608], ["O", 0.6806, 0.7057, 0.714], ["O", 0.8286, 0.1968, 0.9631], ["Al", 0.8302, 0.3354, 0.676], ["Al", 0.5082, 0.1082, 0.6836], ["Al", 0.4216, 0.2604, 0.729], ["O", 0.5194, 0.4952, 0.9582], ["Al", 0.5897, 0.3469, 0.834], ["O", 0.8933, 0.6349, 0.7549], ["Al", 0.8039, 0.1738, 0.8942], ["Al", 0.7081, 0.2176, 0.7309], ["Zr", 0.1787, 0.0239, 0.6879], ["Al", 0.565, 0.0906, 0.8361], ["Al", 0.5862, 0.6841, 0.7498]]}, "definitions": "The barrier for holes is the channel's valence edge less the insulator's, and that for electrons is the insulator's conduction edge less the channel's. By our own rule, the glass's valence edge passes over one filled level for every 20 anions, which in oxides usually puts it 0.2 to 0.7 eV under the highest, and with nitrogen can put it further. Its conduction edge passes over up to as many empty levels that are spread over fewer than ten atoms.", "run_times": ["r²SCAN and HSE06 on the channel's crystal (4 atoms): 11 s on 16 vCPUs (Intel Xeon).", "melt, quench and vibrations of the glass with PET-MAD, 6 runs (117 atoms): 1,742 to 2,036 s each on 4 vCPUs (AMD EPYC).", "r²SCAN relaxation of the glass in the DFT code, 6 runs (117 atoms): 76 to 155 s each on 16 vCPUs (AMD EPYC).", "levels of the glass in the DFT code, once with HSE06 and twice with dielectric-dependent PBE0, 6 runs (117 atoms): 183 to 351 s each on 16 vCPUs (AMD EPYC, Intel Xeon).", "melt and quench of the insulator on the channel with PET-MAD, 10 runs (294 atoms): 998 to 1,657 s each on 16 vCPUs (AMD EPYC, Intel Xeon).", "r²SCAN relaxation of the stack in the DFT code, 10 runs (384 atoms): 282 to 638 s each on 16 vCPUs (AMD EPYC, Intel Xeon)."]}